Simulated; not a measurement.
{"formula": "Cu3TaS4", "space_group": "P-43m", "property": "core-level binding energy in X-ray photoemission", "of": {"line": "Cu 2p3/2"}, "method": {"name": "HSE06 without the valence electrons' spin–orbit coupling, with a core electron taken out of one atom in a supercell of 32 atoms, and the valence electrons relaxed (ΔSCF)", "program": "dft", "known_error": "In our tests without moments, this calculation in HSE06 put 15 measured lines of elements past Ti too low by 0.4 to 2.8 eV, so only differences between one element's crystals should be set against measurements."}, "notes": ["The hole leaves the supercell charged. The DFT code adds 0.41 eV for its periodic images, with the electrons' permittivity of 5.8 that it gives in r²SCAN.", "Counted from the valence band's top, an energy tells as much of that top as of the atom's charge, and a spectrum that is counted from the Fermi level would lie higher.", "The energies are the calculation's own, with no measured line to set their scale. In the supercell, the DFT code's search for a lower state of the electrons was off. Satellites, vibrations and surfaces are left out.", "The remaining notes are on the crystal's structure and ground state.", "r²SCAN puts Cu's and Ag's filled d levels too high, so such a compound's gap is typically 0.6 to 1.1 eV too narrow, and can close."], "values": {"binding_energy_from_the_valence_band_top_eV": 929.7, "counted_from": "the valence band's top"}, "structure": {"cell": {"a": 5.493}, "sites": [["Cu", "3c", 0, 0.5, 0.5], ["Ta", "1b", 0.5, 0.5, 0.5], ["S", "4e", 0.2576, 0.2576, 0.2576]], "relaxed_in": "r²SCAN", "starting_structure": "a calculated one from the Materials Project"}, "ground_state": {"method": "r²SCAN", "program": "dft", "energy_above_hull_meV_per_atom": 0, "magnetic_order": "none"}, "notes_on_the_results": {"notes": ["The same calculation in plain r²SCAN gives 935.65 eV. Part of that difference is the core's own, and alike in all of the element's crystals."]}, "run_times": {"this_property": ["HSE06 single point (8 atoms, 32 k-points): 6 s on 16 vCPUs (AMD EPYC).", "r²SCAN DFPT permittivity and Born charges with their ground state (8 atoms, 108 k-points, 108-point k-mesh for the density and further k-points of its own for the field's response): 14 s on 4 vCPUs (AMD EPYC).", "pydefect, image-charge correction: 1 s on 4 vCPUs (Intel Xeon).", "HSE06 ΔSCF core-level binding energy from a ground state and a spin-polarised core-hole run (32 atoms, 2×2×2 k-mesh): 4.6 min on 16 vCPUs (AMD EPYC).", "r²SCAN single point (8 atoms, 32 k-points): 5 s on 4 vCPUs (AMD EPYC).", "r²SCAN ΔSCF core-level binding energy from a ground state and a spin-polarised core-hole run (32 atoms, 2×2×2 k-mesh): 15 s on 16 vCPUs (AMD EPYC).", "Together these used 80 vCPU-minutes."]}}